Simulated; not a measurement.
{"formula": "Na2ZrSiO5", "space_group": "P2_1/c", "property": "band gap", "method": {"name": "HSE06, without phonons or spin–orbit coupling, but for the values that name the coupling", "program": "dft", "known_error": "In our tests on crystals other than halides to which it gave 4 to 6 eV, HSE06 missed 14 measured band gaps by 0.4 eV on average, nearly always too narrow, and 28 edges of absorption by as much, either way."}, "notes": ["Coordinates of k are in the reciprocal axes of the conventional cell."], "values": {"band_gap_eV": 5.74, "gap_type": "direct", "valence_top_at": "Γ", "conduction_bottom_at": "Γ", "least_direct_gap_eV": 5.74, "band_gap_with_spin_orbit_eV": 5.74}, "structure": {"cell": {"a": 13.918, "b": 5.462, "c": 13.692, "beta": 119.75}, "sites": [["Na", "4e", 0.0771, 0.234, 0.4294], ["Na", "4e", 0.1794, 0.7387, 0.8509], ["Na", "4e", 0.3198, 0.2448, 0.6702], ["Na", "4e", 0.4211, 0.7347, 0.8522], ["Zr", "4e", 0.0649, 0.2354, 0.6924], ["Zr", "4e", 0.435, 0.7379, 0.1279], ["Si", "4e", 0.1592, 0.7195, 0.592], ["Si", "4e", 0.3403, 0.223, 0.9319], ["O", "4e", 0.002, 0.5248, 0.7321], ["O", "4e", 0.0901, 0.6996, 0.9599], ["O", "4e", 0.123, 0.6028, 0.1633], ["O", "4e", 0.1348, 0.0699, 0.1047], ["O", "4e", 0.2091, 0.2229, 0.3483], ["O", "4e", 0.2918, 0.7513, 0.1416], ["O", "4e", 0.3579, 0.5674, 0.4684], ["O", "4e", 0.3824, 0.1005, 0.5407], ["O", "4e", 0.4104, 0.2124, 0.3687], ["O", "4e", 0.493, 0.0326, 0.2278]], "relaxed_in": "r²SCAN", "starting_structure": "a measured one from the Crystallography Open Database"}, "ground_state": {"method": "r²SCAN", "program": "dft", "energy_above_hull_meV_per_atom": 0, "band_gap_eV": 4.71, "magnetic_order": "none"}, "notes_on_the_results": {"notes": ["The valence bands are as high at the zone-boundary point k = (0.5, 0, 0), to within 0.01 eV.", "Spin–orbit coupling doesn't change the gap in r²SCAN on this structure, and so is taken not to change HSE06's."]}, "run_times": {"this_property": ["HSE06 single point with band energies (72 atoms, 12 k-points, bands at 6 k-points): 94 s on 32 vCPUs (Intel Xeon).", "r²SCAN+SOC single point with band energies (72 atoms, 15 k-points, with a search for the band edges over many further k-points): 63 s on 16 vCPUs (AMD EPYC).", "Together these used 67 vCPU-minutes.", "Of these, the runs added for a study of the band edges with spin–orbit coupling (methods run: r²SCAN+SOC) used 17 vCPU-minutes.", "A calculation may also rest on runs that weren't added for it."]}}